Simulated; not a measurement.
{"formula": "Co12Zn2P7", "space_group": "P-6", "property": "electric field gradients and quadrupole couplings", "method": {"name": "r²SCAN", "program": "dft", "known_error": "In our tests on 74 crystals, none a known magnet or with a U, 83 quadrupole couplings lay typically 10% from the measured ones, but small ones can be far off, and in four salts with nearly degenerate d orbitals Fe's Mössbauer splittings were mostly 1.6 to 3 times too large."}, "notes": ["The gradients are for atoms at rest. Vzz is the tensor's principal value of largest size. A coupling is the size of eQVzz/h, for the isotope's tabulated quadrupole moment Q (Stone, IAEA, INDC(NDS)-0833, 2021). A site's number counts its element's sites in the structure's order.", "The gradients are those of the magnetic state, whose order, uneven filling of the orbitals or slight distortion can give a site a gradient or an asymmetry that the structure's symmetry forbids. Where it makes a site's atoms differ, the largest is given. An NQR line leaves out the hyperfine field of that order, which would split it.", "The remaining notes are on the crystal's structure and ground state.", "r²SCAN puts the magnetic metals Cr, Fe and Co too low in energy beside many of their compounds, so one that has been made can seem unstable, most of all where that element is among its competing phases.", "r²SCAN can give a metal moments that are too large, or that the real one lacks, and can choose the wrong order."], "caution": "Some of these results are doubtful; see the notes after them.", "structure": {"cell": {"a": 8.967, "c": 3.339}, "sites": [["Co", "3j", 0.1164, 0.4105, 0], ["Co", "3j", 0.3951, 0.2097, 0], ["Co", "3k", 0.044, 0.782, 0.5], ["Co", "3k", 0.5345, 0.0914, 0.5], ["Zn", "1a", 0, 0, 0], ["Zn", "1d", "1/3", "2/3", 0.5], ["P", "1e", "2/3", "1/3", 0], ["P", "3j", 0.0708, 0.6272, 0], ["P", "3k", 0.2619, 0.0369, 0.5]], "relaxed_in": "r²SCAN", "starting_structure": "a guess, made by putting other elements into another crystal's structure, and relaxing or resizing it with learned potentials"}, "values": {"sites": {"Co1": {"Vzz_1e21_V_per_m2": -1.98, "asymmetry": 0.61, "Vzz_axis": "at right angles to c", "isotope": "59Co", "quadrupole_coupling_size_MHz": 20.1, "highest_NQR_line_MHz": 4.13}, "Co2": {"Vzz_1e21_V_per_m2": 1.65, "asymmetry": 0.34, "Vzz_axis": "at right angles to c (towards a neighbouring P)", "isotope": "59Co", "quadrupole_coupling_size_MHz": 16.8, "highest_NQR_line_MHz": 3.55}, "Co3": {"Vzz_1e21_V_per_m2": -2.1, "asymmetry": 0.44, "Vzz_axis": "at right angles to c", "isotope": "59Co", "quadrupole_coupling_size_MHz": 21.3, "highest_NQR_line_MHz": 4.48}, "Co4": {"Vzz_1e21_V_per_m2": -1.62, "asymmetry": 0.88, "Vzz_axis": "at right angles to c", "isotope": "59Co", "quadrupole_coupling_size_MHz": 16.4, "highest_NQR_line_MHz": 3.23}, "Zn1": {"Vzz_1e21_V_per_m2": 0.09, "asymmetry": 0.0, "isotope": "67Zn", "quadrupole_coupling_size_MHz": 0.268, "highest_NQR_line_MHz": 0.08}, "Zn2": {"Vzz_1e21_V_per_m2": 0.04, "asymmetry": 0.0, "isotope": "67Zn", "quadrupole_coupling_size_MHz": 0.132, "highest_NQR_line_MHz": 0.039}, "P1": {"Vzz_1e21_V_per_m2": 4.64, "asymmetry": 0.0}, "P2": {"Vzz_1e21_V_per_m2": -2.91, "asymmetry": 0.27}, "P3": {"Vzz_1e21_V_per_m2": -3.07, "asymmetry": 0.73}}}, "ground_state": {"method": "r²SCAN", "program": "dft", "energy_above_hull_meV_per_atom": 42, "magnetic_order": "ferromagnetic", "kind_of_order_is_decided_in_this_method": false}, "notes_on_the_results": {"notes": ["By Löwdin's projections, Co1's d orbitals hold 8.08 electrons, and dxy + dx²−y² − (dxz + dyz)/2 − dz² is +0.03, with z along the axis of Vzz; Co2's d orbitals hold 8.06 electrons, and dxy + dx²−y² − (dxz + dyz)/2 − dz² is +0.06, with z along the axis of Vzz; Co3's d orbitals hold 8.07 electrons, and dxy + dx²−y² − (dxz + dyz)/2 − dz² is +0.10, with z along the axis of Vzz. These counts move charge from anions to cations, so they compare only between sites with like neighbours, and to about 0.03 electron. A positive imbalance makes Vzz more positive, but uneven p orbitals, which aren't counted, often outweigh it.", "At Zn1, Zn2, P1, P2 and P3, a coarser mesh of k-points may change the gradient by up to a quarter, or by 0.04 × 10²¹ V/m² where it is small.", "Where the asymmetry is near 1, Vzz's sign and axis say little.", "The remaining notes are on the crystal's structure and ground state.", "The magnetic order is undecided, since the lowest states are too close to rank with confidence."]}, "run_times": {"this_property": ["r²SCAN single point with electric field gradients, 2 runs (21 atoms, spin-polarised): 2.8 min (540 k-points) and 3.3 min (931 k-points) on 16 vCPUs (AMD EPYC).", "r²SCAN single point (21 atoms, 540 k-points, spin-polarised): 2.0 min on 16 vCPUs (AMD EPYC).", "Together these used 2.2 vCPU-hours."]}}